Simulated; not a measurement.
{"formula": "Ba8Pd2Ag", "space_group": "C2/m", "property": "relaxed structure and formation energy", "method": {"name": "r²SCAN", "program": "dft", "known_error": "On alloys and other crystals with few anions or none in our tests, it missed measured formation enthalpies by 0.05 eV per atom and volumes by 1.5% on average. Its competing phases and elements may have used any of our builds. Put on one zero, their energies agreed within 0.13 meV per atom in nine of ten, but about one magnetic run in fifty ended in another state."}, "notes": ["A learned potential took the relaxation's first steps, and DFT finished it. No distortion of lower symmetry was looked for, except any that an order of spins or orbitals brings, so the crystal may be unstable against one.", "The hull is built from a list of measured and predicted phases of these elements, in the same method. Most of those were relaxed by a learned potential and then loosely by DFT, which in a few left the potential's cell as it was.", "In our tests the cohesive energies of 22 transition metals missed by 0.4 eV per atom on average, and a compound carries its elements' errors in proportion.", "The states at the Fermi level are averaged over about 0.1 eV.", "A label such as Ba1 counts that element's sites, in the structure's order.", "The formation energy is relative to bcc Ba, fcc Pd (ferromagnetic in r²SCAN, unlike the real metal; the moments lower that metal by about 10 meV per Pd atom) and fcc Ag.", "Our list of phases has no other structure of this formula, so none was compared."], "caution": "Some of these results are doubtful; see the notes after them.", "structure": {"cell": {"a": 14.626, "b": 11.367, "c": 6.784, "beta": 91.87}, "sites": [["Ba", "4i", 0.1779, 0, 0.7293], ["Ba", "4i", 0.3939, 0, 0.255], ["Ba", "8j", 0.1124, 0.2267, 0.2376], ["Pd", "4i", 0.3902, 0, 0.7556], ["Ag", "2a", 0, 0, 0]], "relaxed_in": "r²SCAN", "before_relaxation": {"source": "a calculated one from the Alexandria database", "space_group": "C2/m", "cell": {"a": 14.406, "b": 11.659, "c": 6.762, "beta": 94}, "sites": [["Ba", "4i", 0.1691, 0, 0.7165], ["Ba", "4i", 0.3917, 0, 0.2525], ["Ba", "8j", 0.1156, 0.231, 0.2336], ["Pd", "4i", 0.3866, 0, 0.7527], ["Ag", "2a", 0, 0, 0]]}}, "values": {"formation_energy_eV_per_atom": -0.248, "energy_above_hull_meV_per_atom": 59, "cohesive_energy_eV_per_atom": 2.74, "band_gap_eV": 0.0, "states_at_fermi_level_per_eV_per_atom": 0.66, "unenhanced_sommerfeld_coefficient_mJ_per_K2_per_mol_of_atoms": 1.57, "density_g_per_cm3": 4.18, "volume_Å3_per_atom": 51.24, "magnetic_order": "ferromagnetic", "kind_of_order_is_decided_in_this_method": false, "net_moment_μB_per_formula_unit": 0.71, "dimensions_of_bonding": 3, "is_polar": false, "nearest_neighbours_Å": {"Ba–Pd": 3.1, "Ba–Ag": 3.23}, "neighbours": {"Ba1": "1 Pd at 3.10 Å and 1 Ag at 3.23 Å (Pd–Ba–Ag 142°)", "Ba2": "3 Pd (1 at 3.16, 1 at 3.39 and 1 at 3.40 Å)", "Ba3": "1 Pd at 3.11 Å and 1 Ag at 3.43 Å (Pd–Ba–Ag 139°)", "Pd": "6 Ba at 3.10 to 3.40 Å [octahedron, angles 86 to 92°]", "Ag": "6 Ba (2 at 3.23 and 4 at 3.43 Å) [octahedron, angles 83 to 97°]"}, "lowest_mixture_of_other_formulas": [{"formula": "Ba10Pd3", "space_group": "C2", "share_of_atoms": 0.591, "formation_energy_eV_per_atom": -0.328, "structure_is_from": "our own calculations"}, {"formula": "Ba4Pd", "space_group": "P2/m", "share_of_atoms": 0.227, "formation_energy_eV_per_atom": -0.285, "structure_is_from": "OQMD"}, {"formula": "BaAg", "space_group": "Pnma", "share_of_atoms": 0.182, "formation_energy_eV_per_atom": -0.267, "structure_is_from": "the Materials Project"}], "energy_above_that_mixture_meV_per_atom": 59}, "notes_on_the_results": {"notes": ["The magnetic order is undecided, since no order with opposed spins was tried. DFT often gives a metal weak moments that the real one lacks, so this one's may not be real."]}, "run_times": {"relaxation_and_ground_state": ["The learned potential PET-MAD, first guess at the structure, which DFT may not use (11 atoms): 12 s on 4 vCPUs (AMD EPYC).", "r²SCAN single point, 2 runs (11 atoms): 14 s (54 k-points, light settings) and 55 s (24 k-points, spin-polarised) on 4 vCPUs (AMD EPYC).", "r²SCAN single point, 2 runs (11 atoms, 54 k-points, spin-polarised, light settings): 12 to 24 s each on 16 vCPUs (AMD EPYC).", "r²SCAN relaxation, 5 runs (11 atoms): from 18 s (180 k-points, 2 steps) to 2.3 min (75 k-points, spin-polarised, 8 steps) on 16 vCPUs (AMD EPYC), summing to 6.4 min.", "r²SCAN single point with band energies (11 atoms, 180 k-points, bands at 129 k-points, spin-polarised): 1.7 min on 16 vCPUs (AMD EPYC).", "Together these used 2.4 vCPU-hours."]}}